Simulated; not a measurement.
{"formula": "BaSrLaWO6", "space_group": "P-1", "property": "effective masses", "method": {"name": "r²SCAN+U without spin–orbit coupling or phonons, as the bare bands' conductivity masses, averaged over each edge's carriers at 300 K", "program": "The DFT code and BoltzTraP2 26.3.1"}, "notes": ["A carrier's mass is the harmonic mean over directions.", "The distance to the next band is the least at one k-point, among the states within 0.1 eV of the edge.", "A density-of-states mass is that of one band with both spins which would hold as many carriers.", "Spin–orbit coupling on its heavy atoms can change the masses markedly.", "The moments are held in their order, which a real crystal may have lost at 300 K. Another order, even of nearly the same energy, can halve or double a heavy mass.", "These masses can depend strongly on the U, and with the same U two codes differed by a quarter in one of our tests. Real carriers in such a crystal may hop as small polarons, which are left out.", "Coordinates of k are in the reciprocal axes of the conventional cell.", "The remaining notes are on the crystal's structure and ground state.", "The gap in r²SCAN+U may be too narrow, but a U on Mo or W can also open a gap in a crystal that is really a metal.", "The magnetic orders were compared without spin–orbit coupling, which is strong on W, and can change which is lowest.", "r²SCAN+U can choose the wrong magnetic order, or give one to a crystal that really has none.", "A U can give moments to a compound with one d electron that really has none, as it does the metal SrVO₃, and VO₂, whose ions really pair."], "caution": "Some of these results are doubtful; see the notes after them.", "structure": {"cell": {"a": 5.998, "b": 6.035, "c": 8.593, "alpha": 90.15, "beta": 89.69, "gamma": 89.9}, "sites": [["Ba", "2i", 0.0035, 0.528, 0.7523], ["Sr", "2i", 0.4968, 0.0356, 0.7474], ["La", "1a", 0, 0, 0], ["La", "1h", 0.5, 0.5, 0.5], ["W", "1b", 0, 0, 0.5], ["W", "1e", 0.5, 0.5, 0], ["O", "2i", 0.0833, 0.0021, 0.2705], ["O", "2i", 0.1787, 0.2607, 0.5322], ["O", "2i", 0.2283, 0.3102, 0.9703], ["O", "2i", 0.2748, 0.8159, 0.5455], ["O", "2i", 0.3284, 0.7641, 0.9533], ["O", "2i", 0.4399, 0.5431, 0.2298]], "relaxed_in": "r²SCAN+U (U = 3 eV on W)", "starting_structure": "a calculated one from the Materials Project"}, "values": {"electron_mass_mₑ": 1.2, "electron_masses_by_direction_mₑ": {"at 22° from b": 0.72, "at 22° from the normal to the bc plane": 0.9, "at 2° from the normal to the ab plane": 37}, "electron_density_of_states_mass_mₑ": 1.4, "effective_density_of_conduction_states_at_300_K_per_cm3": 4.2e+19, "conduction_bottom_at": "Γ", "distance_to_the_next_conduction_band_of_its_spin_eV": 0.0, "distance_to_the_conduction_bottom_of_the_other_spin_eV": 0.29, "hole_mass_mₑ": 5.5, "hole_masses_by_direction_mₑ": {"at 6° from c": 3.4, "at 4° from [1−10]": 6.5, "at 7° from [110]": 10}, "hole_density_of_states_mass_mₑ": 4.4, "effective_density_of_valence_states_at_300_K_per_cm3": 2.3e+20, "valence_top_at": "zone-boundary point k = (0, 0.5, −0.5)", "distance_to_the_next_valence_band_of_its_spin_eV": 0.01, "distance_to_the_valence_top_of_the_other_spin_eV": 2.39}, "ground_state": {"method": "r²SCAN+U", "program": "dft", "energy_above_hull_meV_per_atom": 78, "magnetic_order": "ferromagnetic", "kind_of_order_is_decided_in_this_method": false}, "notes_on_the_results": {"notes": ["The remaining notes are on the crystal's structure and ground state.", "The lowest calculated mixture of competing phases rests on the fitted energy of W, with which that metal's compounds are usually off by 0.1 eV for each of its atoms, and seldom by over 0.3. Alloys and other metal-rich compounds of W are left out in r²SCAN+U, and one of them might lower the mixture.", "The magnetic order is undecided, since the lowest states are too close to rank with confidence.", "The gap depends on the order: in r²SCAN+U and on the same k-points, another state, with opposed spins and no net moment, has a gap that is 0.19 eV wider."], "on_the_method": {"known_error": "We have no test on magnets or on bands as narrow as its holes', whose masses depend strongly on the functional and the U, and whose real carriers often hop as small polarons."}}, "run_times": {"this_property": ["r²SCAN+U single point with band energies, 5 runs (20 atoms, 144 k-points, spin-polarised): from 47 s (bands at 91 k-points) to 72 s (bands at 320 k-points) on 16 vCPUs (AMD EPYC), summing to 5.0 min.", "BoltzTraP2, band interpolation and Boltzmann transport (20 atoms, 7 bands, 608 irreducible k-points): 7 s on 4 vCPUs (AMD EPYC).", "Together these used 80 vCPU-minutes."]}}